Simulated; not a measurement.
{"material": "amorphous Ta₆₁Sr₃₉ oxide", "nominal_atomic_percent": {"O": 65.69, "Sr": 13.38, "Ta": 20.93}, "how_its_cells_were_made": "The learned potential PET-MAD-S 1.6 cooled 6 melts of about 97 atoms (starting temperature 4300 to 4400 K) at 95 to 97 K/ps, with its pressure corrected to DFT's, to 45% of their starting temperature, and then to 300 K in a few ps. VASP, in r²SCAN+rVV10 without spin, then relaxed each glass's atoms and volume at 0 K. Springs kept the hot anions from pairing. So fast a quench leaves more disorder than a real glass has, and the composition may really crystallise or unmix.", "cells": 6, "density": {"method": "The volume that VASP's r²SCAN+rVV10 gave after the learned potential's quench.", "known_error": "It was 4% from the measured density (root mean square) in 45 oxide glasses and dense films.", "g_per_cm3": 6.68}, "thermal_conductivity": {"method": "Calculated by the harmonic theory of Allen and Feldman, in r²SCAN+rVV10 without spin, by our plane-wave PAW DFT code. That relaxed each cell's atoms again at its volume, to 0.003 eV/Å, and found its force constants by perturbation theory, at 500 eV and Γ. They were interpolated to 4×4×4 wavevectors, with the long-ranged forces of the Born charges. A mode's diffusivity sums its couplings to the others by the heat flux, and we gave that sum's delta function a Gaussian's standard deviation of 0.93 to 1 meV, which is four spacings of the lower half of the modes. The modes have Bose–Einstein statistics, and the structure is frozen at every temperature. Anharmonicity, the long free paths of sound waves, any electrons' heat and a film's interfaces are left out.", "known_error": "It usually reads low, and it failed its check on films. For about 55 bulk oxide glasses at room temperature, it gave a median 0.8 of the measured value, and 0.65 to 1.1 for eight in ten. About a quarter of those were measured as diffusivities, which we multiplied by our own heat capacities. For 19 oxide and nitride films the median was 0.8 too, but that range was 0.5 to 1.6, and it predicted the changes between one laboratory's films no better than assuming none. In–Zn and In–Ga–Zn oxides read 0.45 to 0.75, and no oxide of Hf or Zr could be checked. Other temperatures are nearly unchecked, and the cold values can be much lower still, as Si₃N₄'s was at 100 K.", "numerical_tests": "In tests on three to fourteen oxide cells each, other k-points, a higher cutoff or HSE06 moved the value at 300 K by under 2%. Twice the atoms moved Al₂O₃'s by 2%, and SiO₂'s by −1 ± 8%. VASP's force constants, with our own sum, agreed within 3% in two cells.", "at_300_k_w_per_m_k": 0.58, "its_standard_error_over_the_cells": 0.006, "by_cell_at_300_k_w_per_m_k": {"1": 0.57, "2": 0.569, "3": 0.57, "4": 0.582, "5": 0.605, "6": 0.584}, "thermal_diffusivity_at_300_k_mm2_per_s": 0.273, "by_temperature_w_per_m_k": {"100 K": 0.339, "150 K": 0.432, "200 K": 0.498, "250 K": 0.545, "300 K": 0.58, "400 K": 0.625, "500 K": 0.65, "600 K": 0.666}}, "minimum_thermal_conductivity": {"method": "Cahill and Pohl's formula, for comparison, with the speeds of sound from Voigt's averages of VASP's r²SCAN+rVV10 elastic constants. For those a learned potential proposed how the ions follow a strain.", "known_error": "For about 75 oxides and nitrides, the value at 300 K was a median 1.0 times the measured one, and 0.7 to 1.6 for eight in ten. Such cells' Young's moduli average about a fifth under the measured ones, so the speeds are probably a tenth low.", "longitudinal_and_transverse_speeds_km_per_s": [3.97, 2.02], "at_300_k_w_per_m_k": 0.69, "at_high_temperature_w_per_m_k": 0.74}, "thermodynamics": {"method": "Our harmonic sums over the same r²SCAN+rVV10 modes of our DFT code, at constant volume.", "known_error": "They weren't checked against measurements. They leave out anharmonicity, expansion, the glass transition and the configurational entropy.", "heat_capacity_j_per_g_k": {"100 K": 0.154, "150 K": 0.214, "200 K": 0.259, "250 K": 0.293, "300 K": 0.318, "400 K": 0.351, "500 K": 0.371, "600 K": 0.383}, "vibrational_entropy_at_300_k_j_per_k_and_mole_of_atoms": 22.8, "zero_point_energy_mev_per_atom": 65.4}, "vibrations": {"method": "Our sums over the same harmonic r²SCAN+rVV10 modes and Allen–Feldman diffusivities of our DFT code, with the cells pooled. A participation ratio is 1 where all atoms share a mode's energy equally.", "known_error": "They weren't checked against measurements. In four cells of various glasses, VASP's wavenumbers agreed within about 5 cm⁻¹ (root mean square). So small a cell describes the lowest band poorly, and overstates a localised mode's participation ratio.", "columns": ["per cent of the modes", "their mean diffusivity in mm²/s", "per cent of the conductivity at 300 K", "their mean participation ratio at Γ", "per cent of the infrared intensity at Γ, by the Born charges of every cell"], "by_wavenumber_per_cm": {"0 to 50": [3.5, 0.622, 10.4, 0.26, 0.2], "50 to 100": [10.7, 0.399, 20.2, 0.27, 1.0], "100 to 150": [11.4, 0.315, 16.7, 0.29, 2.5], "150 to 200": [10.1, 0.247, 11.3, 0.35, 3.7], "200 to 250": [8.2, 0.203, 7.2, 0.37, 4.2], "250 to 300": [7.1, 0.222, 6.5, 0.33, 8.1], "300 to 350": [6.9, 0.235, 6.4, 0.31, 8.8], "350 to 400": [6.4, 0.219, 5.1, 0.29, 7.2], "400 to 450": [5.4, 0.191, 3.5, 0.23, 5.7], "450 to 500": [4.4, 0.152, 2.1, 0.16, 6.8], "500 to 550": [3.3, 0.179, 1.7, 0.13, 7.9], "550 to 600": [3.4, 0.19, 1.7, 0.13, 8.9], "600 to 650": [3.6, 0.215, 1.8, 0.15, 8.9], "650 to 700": [3.2, 0.229, 1.6, 0.16, 7.7], "700 to 750": [3.1, 0.257, 1.5, 0.19, 8.6], "750 to 800": [2.5, 0.295, 1.2, 0.19, 4.1], "800 to 850": [2.5, 0.148, 0.6, 0.13, 2.5], "850 to 900": [3.0, 0.119, 0.5, 0.11, 2.3], "900 to 950": [1.2, 0.044, 0.1, 0.06, 0.7], "950 to 1000": [0.2, 0.028, 0.0, 0.03, 0.2]}}, "dielectric_response": {"method": "Perturbation theory in r²SCAN+rVV10 by our DFT code, on a shifted 2×2×2 mesh, with the ions' part from the harmonic modes at Γ. One soft mode can dominate that part in a cell, so these are medians over every cell.", "known_error": "These weren't themselves checked against measurements. In 356 oxide cells both constants were a median 2% above those of a method in VASP, whose static constant erred by about 25% against measured oxides. That one was 1.6 to 1.8 times too high for five of nine films with much La or Zr, and only 0.4 to 0.6 of the four highest measured constants, those of Nb₂O₅, SrTa₂O₆, LaLuO₃ and a bismuth borate.", "electronic_dielectric_constant": 3.64, "static_dielectric_constant": 14.7, "mean_born_charges_e": {"O": -2.2, "Sr": 2.65, "Ta": 5.21}}, "run_times": ["r²SCAN+rVV10 relaxation, perturbation theory with a field and Allen–Feldman sums in our DFT code, 6 runs (96 to 103 atoms): 530 to 728 s each on 16 vCPUs (AMD EPYC)."]}